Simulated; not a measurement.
{"formula": "Mg2Rh3Sb", "space_group": "P-3m1", "property": "electric field gradients and quadrupole couplings", "method": {"name": "r²SCAN", "program": "dft", "known_error": "In our tests on 74 crystals, 83 quadrupole couplings of various elements lay typically 10% from the measured ones, and within 25% four times in five, though small ones can be far off."}, "notes": ["The gradients are for atoms at rest. Vzz is the tensor's principal value of largest size. A coupling is the size of eQVzz/h, for the isotope's tabulated quadrupole moment Q (Stone, IAEA, INDC(NDS)-0833, 2021). A site's number counts its element's sites in the structure's order.", "Spin–orbit coupling is left out, which can move the gradients at and beside Sb. In our tests it moved some heavy elements' by next to nothing, and Bi's in Bi₂Se₃ by over half."], "caution": "Some of these results are doubtful; see the notes after them.", "values": {"sites": {"Mg": {"Vzz_1e21_V_per_m2": 0.06, "asymmetry": 0.0, "isotope": "25Mg", "quadrupole_coupling_size_MHz": 0.301, "highest_NQR_line_MHz": 0.09}, "Rh1": {"Vzz_1e21_V_per_m2": 2.97, "asymmetry": 0.0}, "Rh2": {"Vzz_1e21_V_per_m2": -1.24, "asymmetry": 0.0}, "Sb": {"Vzz_1e21_V_per_m2": -0.62, "asymmetry": 0.0, "Vzz_axis": "along c (towards a neighbouring Rh)", "isotope": "121Sb", "quadrupole_coupling_size_MHz": 8.1, "highest_NQR_line_MHz": 2.43}}}, "structure": {"cell": {"a": 4.424, "c": 5.396}, "sites": [["Mg", "2d", "1/3", "2/3", 0.1518], ["Rh", "1a", 0, 0, 0], ["Rh", "2d", "1/3", "2/3", 0.6573], ["Sb", "1b", 0, 0, 0.5]], "relaxed_in": "r²SCAN", "starting_structure": "a calculated one from the Open Quantum Materials Database"}, "ground_state": {"method": "r²SCAN", "program": "dft", "energy_above_hull_meV_per_atom": 0, "magnetic_order": "none"}, "notes_on_the_results": {"notes": ["At Sb, a coarser mesh of k-points changes the gradient by 23%.", "By Löwdin's projections, Sb's p orbital along the axis of Vzz holds 1.18 electrons, and the two across it 1.18 each on average. These counts move charge from anions to cations, so they compare only between sites with like neighbours, and to about 0.03 electron. In our tests an imbalance of under 0.2 electron followed the gradient poorly.", "At Mg, Rh1 and Rh2, a coarser mesh of k-points may change the gradient by up to a quarter, or by 0.04 × 10²¹ V/m² where it is small."]}, "run_times": {"this_property": ["r²SCAN single point with electric field gradients (6 atoms, 4,500 k-points): 11 s on 16 vCPUs (AMD EPYC).", "r²SCAN single point with electric field gradients (6 atoms, 2,304 k-points): 20 s on 4 vCPUs (AMD EPYC).", "r²SCAN single point (6 atoms, 972 k-points): 12 s on 4 vCPUs (AMD EPYC).", "Together these used 5.1 vCPU-minutes."]}}